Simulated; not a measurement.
{"formula": "Zn2GaCr3Se8", "space_group": "R-3m", "property": "band gap", "method": {"name": "HSE06, without phonons or spin–orbit coupling", "program": "dft", "known_error": "In our tests on 44 magnetic insulators of 3d metals, HSE06 missed the measured gap, mostly an edge of absorption, by 0.7 eV on average, and was usually too wide."}, "notes": ["Whether the gap is direct is judged in the zone of the magnetic cell, which is twice as large as the crystal's primitive cell and folds its bands.", "HSE06 can open a false gap in a magnetic chalcogenide, pnictide or intermetallic compound of V, Cr, Fe, Co or Ni that is really a metal, or make a real gap far too wide: in one of our tests three times the measured one.", "The remaining notes are on the crystal's structure and ground state.", "r²SCAN can choose the wrong magnetic order, or give one to a crystal that really has none."], "values": {"band_gap_eV": 1.23, "gap_type": "direct", "least_direct_gap_eV": 1.23}, "structure": {"cell": {"a": 7.477, "c": 18.322}, "sites": [["Zn", "6c", 0, 0, 0.376], ["Ga", "3a", 0, 0, 0], ["Cr", "9d", 0.5, 0, 0.5], ["Se", "6c", 0, 0, 0.2411], ["Se", "18h", 0.1551, 0.8449, 0.0879]], "relaxed_in": "r²SCAN", "starting_structure": "a calculated one from the Materials Project"}, "ground_state": {"method": "r²SCAN", "program": "dft", "energy_above_hull_meV_per_atom": 34, "band_gap_eV": 0.86, "magnetic_order": "antiferromagnetic"}, "run_times": {"this_property": ["HSE06 single point with band energies (28 atoms, 16 k-points, bands at 3 k-points, spin-polarised): 74 s on 32 vCPUs (AMD EPYC).", "PBEsol+U single point, 6 runs (28 atoms, 4 k-points, spin-polarised): 11 to 22 s each on 4 vCPUs (AMD EPYC), summing to 1.7 min.", "PBEsol+U search for the lowest filling of the orbitals (28 atoms, 4 k-points, spin-polarised, light settings): 13 s on 4 vCPUs (AMD EPYC).", "HSE06 single point with band energies (28 atoms, 16 k-points, bands at 3 k-points, spin-polarised): 6.9 min on 32 vCPUs (AMD EPYC).", "Together these used 4.5 vCPU-hours."]}}